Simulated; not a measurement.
{"property": "energy of a planar fault", "host": "CdSe", "host_structure": "zinc-blende", "fault": "shifted antiphase boundary on (1 1 0)", "series": ["The shifted antiphase boundary on (1 1 0) in zinc-blende crystals", "Planar faults in zinc-blende CdSe"], "definition": "The energy is the excess over the perfect crystal, for each unit of the fault's area. The two elements change places across the boundary, and one side is shifted by 1/4[1 -1 2], so that as built no like atoms bond. As it relaxed, its two sides moved 0.6 Å sideways from the ideal structure's.", "method": "r²SCAN, with plane waves and PAW, in a periodic cell of 56 atoms with no vacuum, and two boundaries in its 61 Å. The learned potential PET-MAD relaxed 4 shaken starts, and 4 in cells doubled in the plane. r²SCAN relaxed the ideal structure, the potential's lowest and a shake of the best, with the atoms and the cell's third vector free. No atom was added or removed. The plane waves faded out smoothly about a cutoff of 450 eV, with Gaussian smearing of 0.01 eV, and energies are taken to zero width. It was relaxed on 6×5×1 k-points, and its energy is on 11×8×1. The DFT code's search for lower electronic states ran on each final structure, and included magnetic ones. HSE06, PBEsol and LDA repeated it as single points on r²SCAN's structures, at 300, 300 and 300 eV. The structures were scaled by 0.992 for PBEsol and 0.980 for LDA, which brings the pure host to that functional's own volume. HSE06 took the coarser mesh, and its energies add r²SCAN's change from that to the finer one. TASK gave band edges alone. There is no spin–orbit coupling, and no vibration or temperature. Neighbours are listed out to 3.24 Å, or to 1.22 times the nearest one's distance if that is more.", "known_errors": "Boundaries of this sort haven't been checked against measurements. Cells half as long again moved 14 faults' energies by 1.2 mJ/m² (0.5%) on average, and at most by 9 (2.5%). A search with about three times the starts changed none of 19 boundaries drawn at random.", "fault_energy_mJ_per_m2": {"r2SCAN": 305, "HSE06": 297, "PBEsol": 302, "LDA": 352}, "agreement": "The methods agree on the sign. They span 55, or 18% of their mean size.", "band_edges": {"about": "These are one-electron levels of the repeated cell, with no exciton. Each shift is from the perfect crystal's edge, aligned by the atoms' potentials midway between faults, and a narrowing over the gap means that the bands overlap. r²SCAN looked for the edges at the crystal's valleys and along lines of the plane's zone, and the other functionals took its best k-points, which are in the cell's first two reciprocal vectors. A share is a level's within 4 Å of a fault's middle, where 29% of the atoms lie. A level that the fault binds weakly or repels depends on the faults' spacing. A shift away from the gap comes from the repetition, and a lone fault has none. Against 12 measured falls of an exciton's energy at stacking faults, HSE06's narrowing had a median error of 23% (0.03 eV). It was within 15% for six of seven faults in 4H-SiC and 78% too large for the (4,1) fault, and 31 to 52% too small in GaN, ZnO and GaAs. Other boundaries' levels weren't checked. Cells half as long again moved five narrowings by 0.02 eV (14%) on average, and more than doubled 3C-SiC's, which is polar.", "HSE06": {"perfect_gap_eV": 1.486, "narrowing_eV": 0.048, "last_filled_level": {"shift_eV": 0.109, "share_near_a_fault": 0.88, "k_in_the_plane": [0.0, 0.0]}, "first_empty_level": {"shift_eV": 0.06, "share_near_a_fault": 0.24, "k_in_the_plane": [0.0, 0.0]}}, "r2SCAN": {"perfect_gap_eV": 1.046, "narrowing_eV": 0.039, "last_filled_level": {"shift_eV": 0.101, "share_near_a_fault": 0.88, "k_in_the_plane": [0.0, 0.0]}, "first_empty_level": {"shift_eV": 0.062, "share_near_a_fault": 0.25, "k_in_the_plane": [0.0, 0.0]}}, "TASK": {"perfect_gap_eV": 2.027, "narrowing_eV": 0.061, "last_filled_level": {"shift_eV": 0.119, "share_near_a_fault": 0.9, "k_in_the_plane": [0.0, 0.0]}, "first_empty_level": {"shift_eV": 0.057, "share_near_a_fault": 0.22, "k_in_the_plane": [0.0, 0.0]}}, "agreement_on_the_narrowing": "The methods agree on the sign. They span 0.022, or 45% of their mean size."}, "at_the_fault_r2SCAN": {"energy_for_each_cell_of_the_plane_meV": 505.7, "area_of_that_cell_ang2": 26.6, "on_the_coarser_mesh_mJ_per_m2": 304, "expansion_along_the_normal_ang": 0.37, "nearest_inequivalent_atoms": [{"element": "Se", "height_ang": -3.48, "neighbours_ang": "1 Cd at 2.615, 2 Cd at 2.644, 1 Cd at 2.659", "bader_charge_e": -0.81}, {"element": "Cd", "height_ang": -3.4, "neighbours_ang": "3 Se at 2.643, 1 Se at 2.669", "bader_charge_e": 0.82}, {"element": "Cd", "height_ang": -1.47, "neighbours_ang": "1 Se at 2.615, 2 Se at 2.648, 1 Se at 2.777", "bader_charge_e": 0.82}, {"element": "Se", "height_ang": -1.2, "neighbours_ang": "1 Cd at 2.640, 2 Cd at 2.648, 1 Cd at 2.777", "bader_charge_e": -0.84}]}, "starts_on_the_coarser_mesh_r2SCAN": [{"start": "the ideal structure", "atoms": 56, "energy_mJ_per_m2": 304, "sideways_move_from_the_ideal_ang": 0.58, "ended": "as the one given"}, {"start": "the potential's lowest", "atoms": 56, "energy_mJ_per_m2": 304, "sideways_move_from_the_ideal_ang": 0.57}, {"start": "a shake of the best", "atoms": 56, "energy_mJ_per_m2": 304, "sideways_move_from_the_ideal_ang": 0.58}], "perfect_crystal_r2SCAN": {"space_group": "F-43m (216)", "unstrained_cell_to_which_the_indices_refer": {"a_ang": 6.133, "b_ang": 6.133, "c_ang": 6.133, "alpha": 90.0, "beta": 90.0, "gamma": 90.0}, "bulk_modulus_at_fixed_shape_and_sites_GPa": 52, "unstrained_gap_eV": 1.05, "atoms": [{"element": "Cd", "neighbours_ang": "4 Se at 2.656", "bader_charge_e": 0.82}, {"element": "Se", "neighbours_ang": "4 Cd at 2.656", "bader_charge_e": -0.82}]}, "structure_r2SCAN": {"space_group": "Pnma (62)", "cell_ang": [[4.337, 0.0, 0.0], [0.0, 6.133, 0.0], [0.0, 0.0, 61.456]], "atoms_ang": ["Cd 2.168 3.357 0.708", "Se 0.000 4.891 0.718", "Cd 0.000 0.290 2.890", "Se 2.168 1.823 2.877", "Cd 2.168 3.359 5.040", "Se 0.000 4.892 5.059", "Cd 0.000 0.287 7.236", "Se 2.168 1.821 7.206", "Cd 2.168 3.366 9.359", "Se 0.000 4.897 9.410", "Cd 0.000 0.298 11.595", "Se 2.168 1.808 11.514", "Cd 2.168 3.477 13.527", "Se 0.000 4.973 13.796", "Se 2.168 2.693 16.192", "Cd 0.000 4.190 16.460", "Se 0.000 -0.275 18.474", "Cd 2.168 1.236 18.393", "Se 2.168 2.770 20.577", "Cd 0.000 4.301 20.629", "Se 0.000 -0.288 22.781", "Cd 2.168 1.246 22.752", "Se 2.168 2.774 24.928", "Cd 0.000 4.308 24.947", "Se 0.000 -0.290 27.111", "Cd 2.168 1.244 27.098", "Se 2.168 2.776 29.269", "Cd 0.000 4.309 29.279", "Se 0.000 -0.291 31.447", "Cd 2.168 1.242 31.436", "Se 2.168 2.777 33.605", "Cd 0.000 4.310 33.618", "Se 0.000 -0.292 35.787", "Cd 2.168 1.241 35.769", "Se 2.168 2.779 37.934", "Cd 0.000 4.313 37.964", "Se 0.000 -0.297 40.138", "Cd 2.168 1.234 40.087", "Se 2.168 2.792 42.242", "Cd 0.000 4.302 42.323", "Se 0.000 -0.374 44.524", "Cd 2.168 1.123 44.255", "Cd 0.000 0.410 47.189", "Se 2.168 1.907 46.920", "Cd 2.168 3.364 49.121", "Se 0.000 4.875 49.202", "Cd 0.000 0.299 51.357", "Se 2.168 1.830 51.305", "Cd 2.168 3.354 53.480", "Se 0.000 4.888 53.509", "Cd 0.000 0.292 55.675", "Se 2.168 1.826 55.657", "Cd 2.168 3.356 57.826", "Se 0.000 4.890 57.839", "Cd 0.000 0.291 60.008", "Se 2.168 1.824 59.997"]}, "run_times": ["r²SCAN relaxation of the perfect crystal, in the DFT code (2 atoms): 11 s on 8 vCPUs (AMD EPYC).", "a search of a boundary's structures on the learned potential PET-MAD (56 atoms): 85 s on 16 vCPUs (AMD EPYC).", "r²SCAN relaxation of a fault, with single points of it and of the perfect crystal, in the DFT code (56 atoms): 2,692 s on 16 vCPUs (Intel Xeon).", "HSE06 single points on r²SCAN's structures, in the DFT code (56 atoms): 1,636 s on 16 vCPUs (AMD EPYC).", "PBEsol search for the perfect crystal's volume, in the DFT code (2 atoms): 5 s on 8 vCPUs (AMD EPYC).", "PBEsol single points on r²SCAN's structures, in the DFT code (56 atoms): 334 s on 16 vCPUs (AMD EPYC 9755).", "LDA search for the perfect crystal's volume, in the DFT code (2 atoms): 4 s on 8 vCPUs (AMD EPYC).", "LDA single points on r²SCAN's structures, in the DFT code (56 atoms): 803 s on 16 vCPUs (Intel Xeon).", "TASK single points on r²SCAN's structures, in the DFT code (56 atoms): 797 s on 16 vCPUs (Intel Xeon)."]}